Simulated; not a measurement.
{"formula": "V2MoRh", "space_group": "P4/mmm", "property": "magnetocrystalline anisotropy and orbital moments", "method": {"name": "r²SCAN with spin–orbit coupling, in the projected form, by second variation, summed by tetrahedra", "program": "dft", "known_error": "On 20 ferromagnetic metals in our tests, given their measured structures and orders, it had the measured easy direction for 16 and the anisotropy constant within a factor of two for 10, but another order can reverse its sign. r²SCAN has no unique form for spins that can tilt. On 60 random magnets with small cells, in the DFT code but with smearing, older PAW data and coarser k-meshes, the spin–orbit part in its multicollinear form, which we trust less, differed from the projected form's by a median of 21%, and had the other sign for 6. In the projected form, second variation came within 10% of self-consistent runs for 56 of the 58 of those that had both."}, "notes": ["In the calculated order, spins are opposed in all of the Mo–V pairs at 2.60 Å and in none of the V–V pairs at 2.92 Å. The real crystal's pattern can be another.", "The anisotropy is for 0 K, and includes the dipolar energy. We haven't tested the orbital moments against measurements."], "caution": "The crystal's structure or ground state is in some doubt; see the notes after the results.", "values": {"anisotropy_constant_MJ_per_m3": 0.3, "anisotropy_energy_meV_per_magnetic_atom": 0.034, "easy_axis": "c", "direction_is_clear_of_the_k_point_error": true, "spin_magnetisation_T": 0.17, "orbital_moments_μB": {"spins along c": {"Rh": 0.005}, "spins along a": {"Rh": 0.006}}}, "structure": {"cell": {"a": 3.039, "c": 6.046}, "sites": [["V", "2g", 0, 0, 0.2419], ["Mo", "1c", 0.5, 0.5, 0], ["Rh", "1d", 0.5, 0.5, 0.5]], "relaxed_in": "r²SCAN", "starting_structure": "a calculated one from the Alexandria database"}, "ground_state": {"method": "r²SCAN", "program": "dft", "energy_above_hull_meV_per_atom": 46, "magnetic_order": "ferrimagnetic", "kind_of_order_is_decided_in_this_method": false}, "notes_on_the_results": {"notes": ["Spin–orbit coupling is added to the collinear state by second variation. In r²SCAN the spin moments within atomic spheres are V 0.44, Mo −0.25, Rh 0.18 μB. The magnetic atoms are taken to be those of V and Mo.", "The easy axis is c. Spins at right angles to it, along a, cost 0.0343 meV per magnetic atom more, so K = 0.295 MJ/m³, to within about 0.029 from the k-points and how they are summed.", "In meV per magnetic atom, the energy along a less that along c is made of +0.0322 from spin–orbit coupling in second variation with smearing, +0.0024 from removing the smearing and −0.0003 from the dipolar fields between the atoms (without a sample's shape). Half the change in each element's spin–orbit energy is V −0.0027, Mo +0.0021, Rh +0.0312. That splits what two elements cause together equally between them, and would add up to the first part if second order were exact.", "Orbital moments are means over a site's atoms, projected on orthogonalised (Löwdin) atomic orbitals, in second variation, and positive where parallel to the atom's spin.", "The anisotropy field 2|K|/M would be 4.4 T and the hardness 3.60, but no field, magnetic hardness or energy product is given as a value where μ₀M is under 0.2 T.", "The dipolar part is summed over the spin density of the run without spin–orbit coupling. It leaves out each atom's field on itself, taking an atom to be all the points that lie nearest to it.", "In its projected form, r²SCAN sees the spin density only along the direction that is being tested, so a tilt of the spins away from that direction has no exchange field.", "The finest k-mesh has 6,912 points. The directions' energies are summed on it by tetrahedra, which have no smearing but converge more slowly with the k-mesh. The density, the spin and orbital moments and the elements' shares have a Gaussian smearing of 0.1 eV. The PAW data and the cutoff, of 495 eV, are the defaults of the DFT code.", "The remaining notes are on the crystal's structure and ground state.", "The magnetic order is undecided, since the lowest states are too close to rank with confidence. DFT often gives a metal weak moments that the real one lacks, so this one's may not be real."]}, "run_times": {"this_property": ["r²SCAN single point (4 atoms, 864 k-points, spin-polarised): 13 s on 4 vCPUs (Intel Xeon).", "NumPy and SciPy, dipolar sum over the spin density: 2 s on 4 vCPUs (Intel Xeon).", "r²SCAN single point with force-theorem magnetic anisotropy, continued from the converged state (4 atoms, 864 k-points, 6,912-point k-mesh for the non-self-consistent bands, spin-polarised): 88 s on 4 vCPUs (Intel Xeon).", "Together these used 6.9 vCPU-minutes."]}}